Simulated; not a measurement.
{"formula": "C12H9BrClN3O3", "space_group": "Cc", "property": "spin–orbit splittings at the band edges", "method": {"name": "r²SCAN with spin–orbit coupling", "program": "dft", "known_error": "In our tests on 11 semiconductors with no atom heavier than tellurium, r²SCAN's split-off energies were typically 5% under the measured ones (in Carrier and Wei, arXiv:cond-mat/0403409), while its gaps are usually too narrow, and its spin splittings have had only one test against measurement (Sakano et al., arXiv:1205.3005)."}, "notes": ["The bands, and so the gap, were made self-consistent with spin–orbit coupling, with no atom moved.", "The remaining notes are on the crystal's structure and ground state.", "In a crystal of molecules, the gap in r²SCAN+rVV10 was typically 35 to 45% narrower than by G₀W₀ in our tests."], "structure": {"cell": {"a": 8.317, "b": 23.512, "c": 7.231, "beta": 118.94}, "sites": [["C", "4a", 0, 0.0026, 0], ["C", "4a", 0.0217, 0.0622, 0.018], ["C", "4a", 0.0365, 0.3341, 0.7531], ["C", "4a", 0.1847, 0.313, 0.9343], ["C", "4a", 0.1839, 0.4878, 0.2314], ["C", "4a", 0.1971, 0.0904, 0.162], ["C", "4a", 0.2018, 0.4289, 0.2449], ["C", "4a", 0.2039, 0.1556, 0.1413], ["C", "4a", 0.3257, 0.2221, 0.5504], ["C", "4a", 0.3333, 0.4782, 0.8583], ["C", "4a", 0.368, 0.4046, 0.386], ["C", "4a", 0.4499, 0.2028, 0.4712], ["H", "4a", 0.0538, 0.4932, 0.6208], ["H", "4a", 0.0857, 0.4026, 0.1423], ["H", "4a", 0.111, 0.1762, 0.1872], ["H", "4a", 0.1611, 0.1678, 0.9783], ["H", "4a", 0.2339, 0.2551, 0.4465], ["H", "4a", 0.2404, 0.1878, 0.5571], ["H", "4a", 0.3234, 0.4323, 0.8475], ["H", "4a", 0.3779, 0.3586, 0.3935], ["H", "4a", 0.4077, 0.2397, 0.7078], ["O", "4a", 0.3339, 0.0659, 0.2911], ["O", "4a", 0.4113, 0.3359, 0.8577], ["O", "4a", 0.4853, 0.2933, 0.156], ["N", "4a", 0.1289, 0.2903, 0.0669], ["N", "4a", 0.3708, 0.314, 0.9858], ["N", "4a", 0.3875, 0.1761, 0.2783], ["Br", "4a", 0.0181, 0.3665, 0.5121], ["Cl", "4a", 0.1767, 0.0443, 0.6478]], "relaxed_in": "r²SCAN+rVV10", "starting_structure": "a measured one from the Crystallography Open Database"}, "values": {"r²SCAN_gap_without_the_coupling_eV": 2.55, "r²SCAN_gap_with_the_coupling_eV": 2.55, "valence_top_at": "Γ", "conduction_bottom_at": "Γ", "valence_spin_splitting_meV": 0, "valence_spin_splitting_coefficient_α_eV_Å": "under 0.05", "conduction_spin_splitting_meV": 0, "conduction_spin_splitting_coefficient_α_eV_Å": "under 0.05"}, "ground_state": {"method": "r²SCAN+rVV10", "program": "dft", "energy_above_hull_meV_per_atom": 416, "magnetic_order": "none"}, "notes_on_the_results": {"notes": ["Without the coupling, neither edge is a threefold level that lies clear of the other bands, so no split-off energy is given.", "Spins at the valence edge: the band's two branches lie within 1 meV of each other. Near Γ they have no splitting that is linear in k, or one with a coefficient under 0.05 eV Å. The fit gives about 0.025, which is too small to be resolved here.", "Spins at the conduction edge: the band's two branches lie within 1 meV of each other. Near Γ they have no splitting that is linear in k, or one with a coefficient under 0.05 eV Å.", "The remaining notes are on the crystal's structure and ground state.", "Its volume ends 6% smaller than in the measured structure from which it began. The calculation leaves out thermal and zero-point expansion."]}, "run_times": {"this_property": ["r²SCAN single point, 2 runs (58 atoms): 23 s (15 k-points) and 47 s (72 k-points) on 16 vCPUs (Intel Xeon).", "r²SCAN single point with band energies, 2 runs (58 atoms, 15 k-points): 10 s (bands at 6 k-points) and 51 s (bands at 62 k-points) on 16 vCPUs.", "r²SCAN+SOC single point with band energies (58 atoms, 15 k-points, with a search for the band edges over many further k-points): 3.1 min on 16 vCPUs (Intel Xeon).", "Together these used 85 vCPU-minutes."]}}